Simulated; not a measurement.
{"formula": "Ca2Au3GaAl4", "space_group": "P-4m2", "property": "plasma frequency and Fermi velocity", "method": {"name": "r²SCAN", "program": "The DFT code and BoltzTraP2 26.3.1", "known_error": "In our tests on 28 metals, its plasma frequencies missed the measured ones by 13% in the median and were mostly too high, most of all in the magnets Fe and FeSn, at 1.7 and 2.6 times the measured."}, "notes": ["BoltzTraP2 interpolated the bands from 654 irreducible k-points. The sums over the Fermi surface are at 300 K, without spin–orbit coupling. The plasma frequency is Drude's, unscreened. All electrons are taken to have one mean free path λ, which isn't calculated. Correlations that make electrons heavier are left out."], "structure": {"cell": {"a": 4.303, "c": 10.795}, "sites": [["Ca", "2g", 0, 0.5, 0.2482], ["Au", "1a", 0, 0, 0], ["Au", "2g", 0, 0.5, 0.6326], ["Ga", "1b", 0.5, 0.5, 0], ["Al", "1c", 0.5, 0.5, 0.5], ["Al", "1d", 0, 0, 0.5], ["Al", "2g", 0, 0.5, 0.8641]], "relaxed_in": "r²SCAN", "starting_structure": "a calculated one from the Alexandria database"}, "values": {"plasma_frequency_eV": 5.66, "rms_fermi_velocity_1e5_m_per_s": 7.84, "resistivity_times_mean_free_path_1e-16_ohm_m2": 12.4, "lowest_plasma_frequency_eV": 4.16, "highest_plasma_frequency_eV": 6.28, "resistivity_times_mean_free_path_along_best_axis_1e-16_ohm_m2": 10.1, "resistivity_times_mean_free_path_along_worst_axis_1e-16_ohm_m2": 22.9}, "ground_state": {"method": "r²SCAN", "program": "dft", "energy_above_hull_meV_per_atom": 25, "magnetic_order": "none"}, "notes_on_the_results": {"notes": ["The plasma frequency is 6.28 eV in the ab plane and 4.16 along c, with a root mean square of 5.66. On their own k-mesh, these sums have 0.40 states per eV and atom at the Fermi level.", "The resistivity times λ is 10.1 × 10⁻¹⁶ Ω m² in the ab plane and 22.9 along c, with a harmonic mean of 12.4."]}, "run_times": {"this_property": ["r²SCAN single point with band energies (10 atoms, 256 k-points, bands at 50 k-points): 26 s on 4 vCPUs (AMD EPYC).", "r²SCAN single point with band energies, 6 runs (10 atoms, 256 k-points): from 13 s (bands at 252 k-points) to 21 s (bands at 654 k-points) on 16 vCPUs (AMD EPYC), summing to 1.7 min.", "BoltzTraP2, band interpolation and Boltzmann transport, 4 runs (10 atoms, 6 bands): from 8 s (50 irreducible k-points) to 16 s (654 irreducible k-points) on 4 vCPUs (AMD EPYC), summing to 47 s.", "Together these used 32 vCPU-minutes."]}}